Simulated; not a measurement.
{"formula": "Cs3Tl3CuBr8", "space_group": "C2/m", "property": "magnetic ground state among collinear orders", "method": {"name": "r²SCAN+rVV10", "program": "dft", "known_error": "On insulators without a U in our tests, it told rightly whether a magnet has a net moment or is an antiferromagnet in 124 of 135, missed measured ordered moments by 0.4 μB on average, and gave an order to 9 of 22 that really have none. Its competing phases and elements may have used any of our builds. Put on one zero, their energies agreed within 0.13 meV per atom in nine of ten, but about one magnetic run in fifty ended in another state."}, "notes": ["The moments are spins alone, and a site's is that within a sphere whose radius is about 0.4 of its atom's shortest bond.", "A label such as Br3 counts that element's sites, in the structure's order.", "The values with spin–orbit coupling rest on a further run, with no atom moved and the spins started along c. All the others leave it out.", "r²SCAN binds monovalent Cu in halides too weakly against divalent Cu and the metal, by 0.3 to 0.5 eV for each Cu atom in our tests against measurement. So it makes the real CuCl, CuBr and CuI unstable, and halides with less Cu too stable.", "Without a U, the gap in r²SCAN+rVV10 of a compound with moments on an open d shell can be several times too narrow."], "caution": "Some of these results are doubtful; see the notes after them.", "values": {"magnetic_order": "antiferromagnetic", "kind_of_order_is_decided_in_this_method": false, "net_moment_μB_per_formula_unit": 0.0, "site_moments_μB": {"Cu": [0.51, -0.51], "Br3": [0.08, -0.08]}, "with_spin_orbit": {"sizes_of_spin_moments_μB": {"Cu": 0.51}}, "without_it_on_the_same_k_points": {"sizes_of_spin_moments_μB": {"Cu": 0.51}}, "list_of_orders": [{"order": "the ground state's order (spins opposed in none of the Cu–Cu pairs at 9.25 Å and all at 9.27 Å)", "energy_meV_per_magnetic_atom": -0.6}, {"order": "spins opposed in all of the Cu–Cu pairs at 9.25 Å and all at 9.27 Å", "energy_meV_per_magnetic_atom": -0.6}, {"order": "spins opposed in half of the Cu–Cu pairs at 9.25 Å and none at 9.27 Å", "energy_meV_per_magnetic_atom": 0.0}, {"order": "parallel spins", "energy_meV_per_magnetic_atom": 0}]}, "structure": {"cell": {"a": 15.636, "b": 9.873, "c": 9.274, "beta": 120.61}, "sites": [["Cs", "2a", 0, 0, 0], ["Cs", "4f", 0.25, 0.25, 0.5], ["Tl", "2d", 0, 0.5, 0.5], ["Tl", "4e", 0.25, 0.25, 0], ["Cu", "2b", 0, 0.5, 0], ["Br", "4i", 0.2345, 0, 0.7591], ["Br", "4i", 0.2605, 0, 0.2445], ["Br", "8j", 0.0049, 0.3247, 0.8174]], "relaxed_in": "r²SCAN+rVV10", "starting_structure": "a calculated one from the Alexandria database"}, "ground_state": {"method": "r²SCAN+rVV10", "program": "dft", "energy_above_hull_meV_per_atom": 100}, "notes_on_the_results": {"notes": ["By their coarse meshes of k-points, the list's energies can be several meV off.", "The crystal's relaxation began in space group R-3m with 15 atoms in the primitive cell, and didn't keep that symmetry.", "The magnetic order is undecided, since the lowest states are too close to rank with confidence. One of them has a net moment of 1.0 μB per formula unit, and the values are for another. Spins are parallel out to 9.25 Å, and opposed in all of the Cu–Cu pairs at 9.27 Å and in 2/3 at 9.88 Å. The spins form alternating (001) layers, 8.0 Å apart. With its spins parallel, the net moment is 1.00 μB per formula unit, which counts the spin outside the spheres too. The spins lie 9.2 Å or more apart and hardly couple, so they would be paramagnetic at all but the lowest temperatures.", "This is the lowest state found from 15 collinear starts. The list's distances and energies, per Cu, are from rougher runs with fewer k-points, on one structure close to the final one. With the two compared states relaxed and with the full k-points, this state lies 0.6 meV per Cu below parallel spins. The gap depends on the order: in r²SCAN+rVV10 and on the same k-points, another state, with a net moment of 1.0 μB per formula unit, has a gap that is 0.06 eV narrower. The list leaves out further states, from 0.0 up.", "Parallel spins gain 285 meV per Cu on leaving the crystal's symmetry, under which the electrons share a degenerate level's orbitals equally. That comes from filling some of those orbitals rather than others, together with the distortion, and mostly from the filling if the atoms hardly move. The comparison of the orders allows for it.", "The ground state's band edges weren't searched for again with spin–orbit coupling, so its gap with that may be too wide."]}}